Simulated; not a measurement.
{"step": "cyclo[CCCH2CH2CCHCH2CH]* + O* → cyclo[CCCH2CHCCHCH2CH]* + OH*", "face": "Ir(111)", "about": "Part of a network of reactions for the thermal atomic layer deposition of Ir on itself. The slab was cut from the crystal at rev-vdW-DF2's lattice (a = 3.859 Å), and is 11.1 Å thick, with its lowest 67% of atoms held. In rev-vdW-DF2's tests of this slab with Cl, CO and an adatom, a finer k-mesh than the energies' moved an energy of adsorption by up to 0.02 eV (1.0%), a wider cell (where the site was the same) by 0.05 eV (2.3%), and more held layers by 0.06 eV (2.9%), where the percentages are of those energies' mean size.", "method": "Plane-wave PAW DFT in our DFT code. rev-vdW-DF2 made the structures and vibrations, from starts that learned potentials proposed, and r²SCAN+rVV10, optB88-vdW and RPBE are single points on those structures. optB88-vdW is close kin to rev-vdW-DF2, so their agreement shows little, and RPBE has no dispersion, so it binds large fragments too weakly. A star marks what is adsorbed. Each fragment is alone in its cell on a clean face, where a film that grows is crowded and rough. Energies are electronic, with no zero-point energy unless they say so. The slab is Ir96, with its lowest 64 atoms held, in a cell of 1.03 nm² by 27.5 Å, with a dipole correction. Its k-mesh is 2×2 shifted for structures and 3×3 shifted for energies, which are extrapolated from a Gaussian smearing of 0.2 eV. Each energy had a search for lower electronic states. rev-vdW-DF2's also tested for a magnet, and the other methods have spin only where it found one. Wavenumbers are with the slab held still, so by the reduced mass the stretch of a bond to one of its atoms is too low, by up to about half where that atom is much the lighter. Reactants and products are each at their lowest found, and apart, from runs that aren't among those timed here. Atoms count as bonded within 1.22 times the sum of their covalent radii plus 0.1 Å, and hollows of different stacking aren't told apart.", "search": "The learned potential PET-MAD began 18 scans and 40 guesses with the bonds half made, and refined the lowest, which it also tried at 24 other places. Another learned potential climbed from 32 copies of the lowest tops. DFT tried 2 of the lowest paths, and a lower one may exist. Moves between sites and conformers are taken to be faster than the step. One calculator jumped between all these structures, which is the likely cause of any warning on its trajectory's energy.", "known_errors": ["Against 15 barriers of small molecules on Ru, Rh, Ir and NiAl, derived from measurements (three are those of functionals that match molecular beams, one of them RPBE), the mean absolute error was 0.41 eV (46% of the mean size) in rev-vdW-DF2, 0.50 (55%) in r²SCAN+rVV10, 0.35 (39%) in optB88-vdW and 0.16 (18%) in RPBE. On average rev-vdW-DF2 put the 7 from the gas 0.56 eV (77%) too low, the 5 splittings on the surface 0.29 eV (31%) too low and the 3 recombinations 0.28 eV (22%) too high. In rev-vdW-DF2, 29 differences between them of over 0.2 eV (0.87 on average) were 58% off, and 86% had the right sign. So rev-vdW-DF2 missed our pass mark (0.2 eV and 25%, with differences under 50% off and 85% right in sign). RPBE met it. Trends between faces are barely tested. No measured case had a halogen, a precursor or a large ligand, or was on Mo or a silicide.", "A random 162 steps were searched again on PET-MAD alone, about three times as hard and from another seed. In rev-vdW-DF2 its top was over 0.1 eV lower (about 14% of a typical barrier) in 24, and that much higher in 11. Only 10 of the lower ones were converged saddles that lead to the products, and those were at most 0.5 eV lower.", "As a test of the program alone, VASP made r²SCAN+rVV10 single points on the same structures for 1099 steps of smaller fragments without spin. Its barriers differed from our DFT code's by a mean 0.004 eV (0.6% of their mean size), and by at most 0.03."], "outcome": "The top is a saddle that was converged on DFT's forces, with a negative curvature along its mode. DFT relaxations from its two sides gave the structures before and after it. Those could stop at 0.05 eV/Å, so either may be a shelf and no true minimum.", "top_above_the_reactants_eV": {"rev-vdW-DF2": 1.5, "r²SCAN+rVV10": 1.61, "optB88-vdW": 1.55, "RPBE": 1.59, "range": "0.11 eV, 7% of their mean size (0.11 eV without RPBE)"}, "reaction_energy_eV": {"rev-vdW-DF2": 0.32, "r²SCAN+rVV10": 0.32, "optB88-vdW": 0.38, "RPBE": 0.38, "range": "0.06 eV, 17% of their mean size (0.06 eV without RPBE)", "signs": "agree"}, "rates": {"about": "By transition-state theory, at kT/h over the highest in free energy of the top and the two sides, with no tunnelling, diffusion or count of equivalent paths. Where two fragments meet, a constant is per site, and is to be multiplied by both coverages. The adsorbate's atoms vibrate harmonically on a rigid slab, with imaginary modes and those under 50 cm⁻¹ raised to that, which understates the entropy of what is loosely bound.", "°C": [200, 300, 400], "forward": {"rev-vdW-DF2_zero_point_change_to_the_top_eV": -0.18, "rev-vdW-DF2_prefactor_over_the_top_at_300_°C_per_s": "7.7e+12", "log10_rate_constant_per_s": {"rev-vdW-DF2": [-1.3, 1.2, 3.0], "r²SCAN+rVV10": [-2.5, 0.3, 2.2], "optB88-vdW": [-1.8, 0.8, 2.7], "RPBE": [-2.3, 0.4, 2.3], "range": [1.2, 0.9, 0.8], "range_without_RPBE": [1.2, 0.9, 0.8]}}, "backward": {"rev-vdW-DF2_zero_point_change_to_the_top_eV": -0.14, "rev-vdW-DF2_prefactor_over_the_top_at_300_°C_per_s": "6.6e+12", "log10_rate_constant_per_s": {"rev-vdW-DF2": [1.7, 3.7, 5.1], "r²SCAN+rVV10": [0.6, 2.7, 4.3], "optB88-vdW": [1.8, 3.8, 5.2], "RPBE": [1.4, 3.4, 4.8], "range": [1.2, 1.1, 0.9], "range_without_RPBE": [1.2, 1.1, 0.9]}}}, "in_rev-vdW-DF2": {"apart": {"cyclo[CCCH2CH2CCHCH2CH]*": "C to 2 Ir (×3); C to 1 Ir (×2)", "O*": "O to 3 Ir", "cyclo[CCCH2CHCCHCH2CH]*": "C to 2 Ir (×3); C to 1 Ir (×3)", "OH*": "O to 2 Ir"}, "along_the_path": {"before": {"eV_against_the_top_on_the_structures_mesh": -1.38, "parting_C6–H8_Å": 1.1, "forming_H8–O17_Å": 2.19, "bonded": "C to 2 Ir (×3); C to 1 Ir (×2); O to 3 Ir"}, "top": {"eV_against_the_top_on_the_structures_mesh": 0.0, "parting_C6–H8_Å": 1.54, "forming_H8–O17_Å": 1.11, "bonded": "C to 2 Ir (×3); C to 1 Ir (×2); O to 2 Ir"}, "after": {"eV_against_the_top_on_the_structures_mesh": -0.09, "parting_C6–H8_Å": 2.04, "forming_H8–O17_Å": 0.99, "bonded": "C to 2 Ir (×3); C to 1 Ir (×2); O to 2 Ir"}}, "at_the_top": {"bonds_to_the_slab_Å": {"C1–Ir(s)": [2.04, 2.17], "C2–Ir(s)": [2.08, 2.16], "C9–Ir(s)": [2.12, 2.12], "C10–Ir(s)": [2.12], "C15–Ir(s)": [2.18], "O17–Ir(s)": [2.11, 2.11]}, "own_bonds_Å": {"C1–C2": 1.44, "C2–C3": 1.52, "C3–C6": 1.53, "C6–C9": 1.45, "C9–C10": 1.5, "C10–C12": 1.54, "C1–C15": 1.49, "C12–C15": 1.53}, "bader_charge_e": -1.04, "bader_charges_e": {"C1": -0.23, "C2": -0.18, "C3": 0.06, "C6": -0.12, "C9": -0.2, "C10": -0.08, "C12": 0.05, "C15": -0.07, "O17": -0.89}, "work_function_eV": {"clean": 5.75, "with_it": 4.61}, "d_band_centre_of_the_bonded_atoms_when_clean_eV": -2.13, "largest_move_of_a_slab_atom_Å": 0.17, "wavenumbers_cm-1": "783i 180 199 214 228 266 279 305 385 390 421 447 467 472 516 539 571 639 666 694 783 799 842 871 887 926 956 968 984 1011 1060 1101 1113 1129 1152 1174 1213 1257 1278 1286 1311 1398 1404 1484 2849 2892 2937 2957 2966 2971 2975", "structure_Å": "C1 0.00 0.00 1.61; C2 -0.63 -1.29 1.74; C3 -1.56 -1.68 2.87; H4 -1.08 -1.43 3.84; H5 -1.72 -2.77 2.88; C6 -2.86 -0.88 2.76; H7 -3.33 -0.58 3.71; H8 -3.83 -1.96 2.24; C9 -2.92 0.12 1.71; C10 -2.77 1.57 2.06; H11 -3.63 1.98 2.61; C12 -1.46 1.84 2.82; H13 -1.52 1.35 3.81; H14 -1.37 2.92 3.00; C15 -0.18 1.39 2.11; H16 0.72 1.77 2.63; O17 -4.17 -2.83 1.64; Ir(s) -1.55 -0.20 0.12; Ir(s) 1.29 -0.16 0.05; Ir(s) -0.09 -2.53 0.16; Ir(s) -4.25 -0.10 0.07; Ir(s) -2.85 2.27 0.06; Ir(s) -0.09 2.22 0.10; Ir(s) -2.90 -2.60 -0.03; Ir(s) -5.57 -2.49 0.09"}}, "run_times": ["a search for a fragment's poses with the learned potential PET-MAD (112 atoms): 961 s on 16 vCPUs (AMD EPYC).", "a search for a step's saddles with the learned potential PET-MAD (113 atoms): 2,188 s on 16 vCPUs (AMD EPYC).", "rev-vdW-DF2 search for a saddle and its ends in our DFT code, with the learned potential PET-MAD choosing the steps (113 atoms): 1,057 s on 16 vCPUs (AMD EPYC).", "rev-vdW-DF2 relaxation of a slab in our DFT code (96 atoms): 58 s on 16 vCPUs (AMD EPYC).", "rev-vdW-DF2 single point on a slab in our DFT code, with a search for lower electronic states, 3 runs (96 to 113 atoms): 30 to 722 s each on 16 vCPUs (AMD EPYC, Intel Xeon).", "r²SCAN+rVV10 single point on a slab in our DFT code, with a search for lower electronic states, 2 runs (96 to 113 atoms): 206 to 297 s each on 16 vCPUs (AMD EPYC).", "optB88-vdW single point on a slab in our DFT code, with a search for lower electronic states, 2 runs (96 to 113 atoms): 52 to 132 s each on 16 vCPUs (AMD EPYC).", "RPBE single point on a slab in our DFT code, with a search for lower electronic states, 2 runs (96 to 113 atoms): 39 to 92 s each on 16 vCPUs (AMD EPYC).", "searches for saddles and their ends with a learned potential, and not DFT (113 atoms): 16 s on one shared H100.", "rev-vdW-DF2 force constants of an adsorbate by finite differences in our DFT code, 3 runs (113 atoms): 831 to 1,227 s each on 16 vCPUs (AMD EPYC)."]}